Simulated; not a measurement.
{"formula": "C13H18N2O5", "space_group": "P2_1", "property": "spin–orbit splittings at the band edges", "method": {"name": "r²SCAN with spin–orbit coupling", "program": "dft", "known_error": "In our tests on 11 semiconductors with no atom heavier than tellurium, r²SCAN's split-off energies were typically 5% under the measured ones (in Carrier and Wei, arXiv:cond-mat/0403409), while its gaps are usually too narrow, and its spin splittings have had only one test against measurement (Sakano et al., arXiv:1205.3005)."}, "notes": ["The bands, and so the gap, were made self-consistent with spin–orbit coupling, with no atom moved.", "Coordinates of k are in the reciprocal axes of the conventional cell.", "The remaining notes are on the crystal's structure and ground state.", "In a crystal of molecules, the gap in r²SCAN+rVV10 was typically 35 to 45% narrower than by G₀W₀ in our tests."], "structure": {"cell": {"a": 6.783, "b": 10.332, "c": 9.457, "beta": 105.36}, "sites": [["C", "2a", -0.0128, 0, 0.4674], ["C", "2a", 0.0794, 0.4894, 0.1621], ["C", "2a", 0.1155, 0.8804, 0.508], ["C", "2a", 0.1612, 0.5792, 0.9405], ["C", "2a", 0.2722, 0.3604, 0.0368], ["C", "2a", 0.3076, 0.7446, 0.3974], ["C", "2a", 0.341, 0.9114, 0.574], ["C", "2a", 0.3568, 0.2317, 0.8438], ["C", "2a", 0.3492, 0.8956, 0.1941], ["C", "2a", 0.3917, 0.3442, 0.9269], ["C", "2a", 0.3998, 0.7825, 0.2754], ["C", "2a", 0.4447, 0.7857, 0.5473], ["C", "2a", 0.4562, 0.9274, 0.0925], ["H", "2a", 0.0048, 0.616, 0.913], ["H", "2a", 0.0204, 0.0641, 0.5639], ["H", "2a", 0.0358, 0.0514, 0.3803], ["H", "2a", 0.0711, 0.9431, 0.8652], ["H", "2a", 0.0616, 0.5926, 0.1787], ["H", "2a", 0.0587, 0.8219, 0.5861], ["H", "2a", 0.172, 0.4461, 0.2631], ["H", "2a", 0.1963, 0.545, 0.8412], ["H", "2a", 0.2632, 0.6596, 0.9862], ["H", "2a", 0.2427, 0.1629, 0.8578], ["H", "2a", 0.2297, 0.9575, 0.2123], ["H", "2a", 0.3018, 0.5445, 0.6094], ["H", "2a", 0.2913, 0.6391, 0.3965], ["H", "2a", 0.3862, 0.9884, 0.5081], ["H", "2a", 0.397, 0.3007, 0.456], ["H", "2a", 0.4212, 1.0159, 0.0294], ["H", "2a", 0.4226, 0.0397, 0.7255], ["H", "2a", 0.4669, 0.2156, 0.2545], ["O", "2a", 0.1127, 0.805, 0.3799], ["O", "2a", 0.222, 0.4659, 0.5782], ["O", "2a", 0.2568, 0.2667, 0.1163], ["O", "2a", 0.3878, 0.9463, 0.7221], ["O", "2a", 0.4337, 0.6908, 0.6535], ["N", "2a", 0.1811, 0.4738, 0.0458], ["N", "2a", 0.4572, 0.2012, 0.7458]], "relaxed_in": "r²SCAN+rVV10", "starting_structure": "a measured one from the Crystallography Open Database"}, "values": {"r²SCAN_gap_without_the_coupling_eV": 3.59, "r²SCAN_gap_with_the_coupling_eV": 3.59, "valence_top_at": "Γ", "conduction_bottom_at": "zone-boundary point k = (0.5, 0, 0)", "valence_spin_splitting_meV": 0, "valence_spin_splitting_coefficient_α_eV_Å": "under 0.05", "conduction_spin_splitting_meV": 0, "conduction_spin_splitting_coefficient_α_eV_Å": "under 0.05"}, "ground_state": {"method": "r²SCAN+rVV10", "program": "dft", "energy_above_hull_meV_per_atom": 205, "magnetic_order": "none"}, "notes_on_the_results": {"notes": ["Without the coupling, neither edge is a threefold level that lies clear of the other bands, so no split-off energy is given.", "Spins at the valence edge: the band's two branches lie within 1 meV of each other. Near Γ they have no splitting that is linear in k, or one with a coefficient under 0.05 eV Å.", "Spins at the conduction edge: the band's two branches lie within 1 meV of each other. Near the zone-boundary point k = (0.5, 0, 0) they have no splitting that is linear in k, or one with a coefficient under 0.05 eV Å.", "The remaining notes are on the crystal's structure and ground state.", "Its volume ends 5% smaller than in the measured structure from which it began. The calculation leaves out thermal and zero-point expansion."]}, "run_times": {"this_property": ["r²SCAN single point, 2 runs (76 atoms): 15 s (20 k-points) and 53 s (60 k-points) on 16 vCPUs.", "r²SCAN single point with band energies, 2 runs (76 atoms, 20 k-points): 40 s (bands at 37 k-points) and 72 s (bands at 53 k-points) on 16 vCPUs (Intel Xeon).", "r²SCAN+SOC single point with band energies (76 atoms, 20 k-points, with a search for the band edges over many further k-points): 6.0 min on 16 vCPUs (Intel Xeon).", "Together these used 2.4 vCPU-hours."]}}